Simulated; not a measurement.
{"formula": "MgTe", "space_group": "F-43m", "property": "point defect", "of": {"defect": "interstitial Te"}, "method": {"name": "HSE06 supercell at one k-point, with the atoms held where r²SCAN+rVV10 left them after a search in PBEsol, and corrected for its size", "program": "VASP 6.6.1, with our DFT code for the band gap and the permittivities, and pydefect 0.10.1 for the correction", "known_error": "This sort of defect wasn't checked systematically, but donors' levels deeper than 0.1 eV were 0.3 eV from measured ones on average, and anion vacancies' 0.5 eV."}, "notes": ["Charges from +4 to −2 were calculated, in a supercell of 54 atoms whose images lie 13.7 Å apart. There, at one mean-value k-point, away from Γ, VASP relaxed 27 defect structures with PBEsol, and then, with r²SCAN+rVV10, the best at each charge that the defect held. A relaxation stops, often at its first step in the second functional, once it is predicted to gain under 4 meV more in the first or 8 meV in the second, and that gain is counted. One that runs out of steps may have up to 50 meV left. The size correction (after Kumagai and Oba) uses a static permittivity of 7.2.", "The remaining notes are on the crystal's structure and ground state.", "The gap in r²SCAN+rVV10 is typically 20 to 30% too narrow, by our tests.", "With spin–orbit coupling a gap in r²SCAN+rVV10 is usually too narrow, so it needn't be nearer the real one than the gap without."], "caution": "Some of these results are doubtful; see the notes after them.", "values": {"host_band_gap_eV": 3.33, "stable_charges": [2, 0, -2], "transition_levels": [{"charges": "+2/0", "above_valence_band_eV": 0.63, "below_conduction_band_eV": 2.7}, {"charges": "0/-2", "above_valence_band_eV": 3.1, "below_conduction_band_eV": 0.23}]}, "structure": {"cell": {"a": 6.441}, "sites": [["Mg", "4a", 0, 0, 0], ["Te", "4c", 0.25, 0.25, 0.25]], "relaxed_in": "r²SCAN+rVV10", "starting_structure": "a calculated one from the Open Quantum Materials Database"}, "ground_state": {"method": "r²SCAN+rVV10", "program": "our DFT code", "energy_above_hull_meV_per_atom": 0, "magnetic_order": "none"}, "notes_on_the_results": {"notes": ["VASP then ran HSE06 on seven of the defect's structures and on the perfect cell, with the atoms held. Those are the states that were stable in r²SCAN or might become so, and the hybrid hasn't tested any other charge. The valence-band top is the perfect cell's highest level, moved by r²SCAN's step from its k-point to the true top, and the gap of 3.3 eV is HSE06's by our DFT code. These values leave out spin–orbit coupling, which narrows the ground state's gap by 0.26 eV.", "As the Fermi level rises through the gap, the defect's charge goes from +2 to 0, then −2. (+2/0) lies 0.63 eV above the valence-band top and 2.70 eV below the conduction-band bottom. It takes more than one electron at once (negative U), and there the charge +1 lies 0.10 eV higher. (0/−2) lies 3.10 eV above the valence-band top and 0.23 eV below the conduction-band bottom. It takes more than one electron at once (negative U), and there the charge −1 lies 0.38 eV higher.", "Counting from the valence-band top, the study from r²SCAN+rVV10's energies, in the same gap, has (+2/0) at 0.62 eV; (0/−2) at 3.10 eV.", "At a charge of −2, it has 4 Mg at 2.68 Å. At a charge of 0, it has 3 Mg at 2.66 to 2.92 Å and 1 Te at 2.81 Å, and one Te atom has moved 1.4 Å away from it. At a charge of +2, it has 3 Te at 2.83 to 3.22 Å and 1 Mg at 3.14 Å, and one Mg atom has moved 2.6 Å away from it.", "That near the conduction-band bottom, and at so high a charge, (0/−2) may not lie in the gap at all, given the error of the correction for the cell's size.", "At a charge of +2 it has pushed one Mg so far that it may have taken that atom's site, and left that atom as the interstitial. The two may then cost less apart. Only the nearest neighbours are listed, so longer bonds may be left out.", "HSE06 often makes so wide a gap too narrow, by a few tenths of an eV or, in the widest, by over 2 eV, so levels may lie further from one edge or both than is given, and one just inside the true gap may be missed."]}, "run_times": {"this_property": ["Our DFT code, r²SCAN single point, 2 runs (2 atoms): 3 s (5×5×5 k-mesh) and 4 s (8×8×8 k-mesh) on 4 vCPUs (Intel Xeon).", "Our DFT code, r²SCAN single point with band energies, 3 runs (2 atoms): from 3 s (5×5×5 k-mesh, bands at 11 k-points) to 6 s (7×7×7 k-mesh, bands at 4 k-points) on 4 vCPUs, summing to 13 s.", "Our DFT code, HSE06 single point (2 atoms, 4×4×4 k-mesh): 6 s on 16 vCPUs (AMD EPYC).", "Our DFT code, r²SCAN DFPT Γ-point phonons, permittivity and Born charges with their ground state (2 atoms, 5×5×5 k-mesh, further k-points of its own for the field's response): 11 s on 4 vCPUs (AMD EPYC).", "pydefect, finite-size charge corrections, 40 runs: 2 to 3 s each on 4 vCPUs, summing to 89 s.", "Its runs, timed or not, include those on the perfect crystal, and the semilocal search for the defect's structures."]}}